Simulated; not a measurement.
{"formula": "NbSiSb", "space_group": "P4/nmm", "property": "Seebeck coefficient against doping and temperature", "of": {"carriers": "electrons"}, "method": {"name": "Boltzmann equation at a constant relaxation time, on r²SCAN's bands with spin–orbit coupling", "program": "The DFT code and BoltzTraP2 26.3.1", "known_error": "In our tests on six undoped semimetals at 300 K, it had the wrong sign in four, and missed the measured coefficients by 9 to 177 μV/K. In later tests with the DFT code on ScAs and WSi₂, whose bands overlap by over 1 eV, it had the right signs, and missed their small coefficients by up to 7 μV/K. Our only test on a doped crystal whose bands overlap by over 0.1 eV in r²SCAN was Cu₃SbSe₄, which is really a semiconductor, and there it missed measured coefficients by up to 340 μV/K. Our checks add no k-points between the lines that a note describes, so a value can occasionally be off by several times what they show, above all where many bands cross near an edge, as in a supercell."}, "notes": ["Each mass is that of one parabolic band with as many electrons and the same conductivity or Seebeck coefficient. Those are of the electrons alone, and count the undoped crystal's own among them.", "The values without an axis are for grains of all orientations side by side.", "While one sign of carrier conducts, the coefficient depends on how the relaxation time changes with energy, and not on its length. The second set of values has scattering in proportion to the density of states, which in doped crystals missed measurements by more, nearly always falling short, and sometimes had the wrong sign. Among undoped semimetals it had the measured sign in CoSi, NbP, NbAs, TaAs and ScAs, but on r²SCAN's bands not in Fe₂VAl.", "Doping only moves the Fermi level in the static crystal's bands, which is crude at 10²¹ per cm³. Phonon drag and polarons are left out, and whether the crystal can be so doped or so heated isn't calculated."], "caution": "Some of these results are doubtful; see the notes after them.", "values": {"net_doping_per_cm3": [1e+18, 1e+19, 1e+20, 1e+21], "seebeck_coefficient_microvolt_per_K": {"300 K": [-7, -7, -8, -6], "600 K": [-9, -9, -10, -10], "900 K": [-8, -8, -9, -13]}, "seebeck_coefficient_with_scattering_by_density_of_states_microvolt_per_K": {"300 K": [-13, -13, -13, -2], "600 K": [-16, -16, -15, 0], "900 K": [-14, -14, -13, 0]}, "seebeck_coefficient_by_axis_microvolt_per_K": {"a": {"300 K": [-8, -8, -8, -6], "600 K": [-8, -9, -9, -10], "900 K": [-6, -6, -7, -13]}, "c": {"300 K": [-5, -5, -6, -6], "600 K": [-10, -10, -10, -9], "900 K": [-13, -13, -13, -13]}}, "conductivity_over_relaxation_time_1e18_per_ohm_m_s": {"300 K": [100, 100, 100, 110], "600 K": [100, 100, 100, 110], "900 K": [100, 100, 100, 110]}, "conductivity_over_relaxation_time_by_axis_1e18_per_ohm_m_s": {"a": {"300 K": [100, 100, 100, 120], "600 K": [100, 100, 110, 110], "900 K": [110, 110, 110, 110]}, "c": {"300 K": [95, 95, 96, 110], "600 K": [96, 97, 97, 110], "900 K": [97, 97, 98, 100]}}, "undoped_seebeck_coefficient_microvolt_per_K": {"300 K": -7, "600 K": -9, "900 K": -8}, "undoped_seebeck_coefficient_with_scattering_by_density_of_states_microvolt_per_K": {"300 K": -13, "600 K": -16, "900 K": -14}, "undoped_seebeck_coefficient_by_axis_microvolt_per_K": {"a": {"300 K": -8, "600 K": -8, "900 K": -6}, "c": {"300 K": -5, "600 K": -10, "900 K": -13}}, "undoped_conductivity_over_relaxation_time_1e18_per_ohm_m_s": {"300 K": 100, "600 K": 100, "900 K": 100}, "undoped_conductivity_over_relaxation_time_by_axis_1e18_per_ohm_m_s": {"a": {"300 K": 100, "600 K": 100, "900 K": 110}, "c": {"300 K": 95, "600 K": 96, "900 K": 97}}, "undoped_carriers_of_each_sign_per_cm3": {"300 K": 7.5e+20, "600 K": 8.1e+20, "900 K": 9e+20}, "fermi_level_above_the_conduction_band_bottom_eV": {"300 K": [0.49, 0.49, 0.5, 0.61], "600 K": [0.49, 0.49, 0.5, 0.61], "900 K": [0.49, 0.5, 0.51, 0.61]}, "conductivity_mass_in_electron_masses": {"300 K": [0.33, 0.33, 0.34, 0.43], "600 K": [0.36, 0.36, 0.37, 0.46], "900 K": [0.4, 0.4, 0.4, 0.49]}, "seebeck_mass_in_electron_masses": {"300 K": [0.79, 0.79, 0.78, 0.64], "600 K": [0.73, 0.73, 0.73, 0.65], "900 K": [0.71, 0.71, 0.71, 0.68]}, "highest_power_factor_over_relaxation_time_1e10_W_per_m_K2_s": {"300 K": 0.66, "600 K": 1.3, "900 K": 1.8}, "doping_at_that_power_factor_per_cm3": {"300 K": 3e+20, "600 K": 6e+20, "900 K": 1e+21}, "seebeck_coefficient_at_that_power_factor_microvolt_per_K": {"300 K": -8, "600 K": -11, "900 K": -13}, "overlap_of_these_bands_eV": 0.98}, "structure": {"origin_choice": 2, "cell": {"a": 3.655, "c": 8.213}, "sites": [["Nb", "2c", 0.25, 0.25, 0.2391], ["Si", "2a", 0.75, 0.25, 0], ["Sb", "2c", 0.25, 0.25, 0.6165]], "relaxed_in": "r²SCAN", "starting_structure": "a calculated one from the Materials Cloud three-dimensional crystals database, as copied in the data set Massive Atomic Diversity"}, "ground_state": {"method": "r²SCAN", "program": "dft", "energy_above_hull_meV_per_atom": 0, "magnetic_order": "none"}, "notes_on_the_results": {"notes": ["The undoped crystal's own electrons and holes change the coefficient by 10 μV/K or more up to 10²¹ per cm³ at 300 K, up to 10²¹ at 600 K and up to 10²¹ at 900 K, and the second set's often at heavier doping and lower temperature too. Those values hang on the overlap, and on giving electrons and holes the same relaxation time. HSE06 gives these bands no gap.", "The bands have an overlap of 0.98 eV, against an overlap of 0.92 eV without spin–orbit coupling. A narrow gap or an overlap can change much with the method, and these results with it.", "Within 0.3 eV of their bottom, the conduction bands have minima at a point near k = (0.18, 0.18, 0) (4 valleys). Here k is in the reciprocal axes of the conventional cell. Valleys with a barrier of under 15 meV between them count as one. Where two bands cross, the interpolation can make the crossing look like a valley.", "The sums count the calculated bands' states within 1.2 eV of the band edges, with BoltzTraP2's limit on the Fermi function's argument (fd._FD_XMAX) set to 60. For the second set, our script finds the mean squared velocity at each energy in bins of 0.005 meV, on up to eight randomly shifted k-meshes.", "BoltzTraP2 interpolated the bands from 1,779 k-points that symmetry leaves distinct, and misses further points in and around the overlap by about 1 meV. The crystal's lattice planes lie up to 8.2 Å apart, so each k-point near a band edge was put on a line of 12 across the zone, at right angles to those planes. As a check, the sums were repeated with lines of half as many, and with a Fourier series that is smoother from one line to the next, and on a coarser mesh of the interpolated bands, each time with other random shifts. That changes the given tables of Seebeck coefficients and conductivities by 1% or less, with a coefficient's size taken as at least 86 μV/K and at most 500.", "If the real crystal has a gap, even HSE06 may leave it too narrow or closed, since the structure was relaxed without one, which can move the bonds that set it.", "The undoped values hang on the overlap, and the coefficient above all on the assumption that electrons and holes have the same relaxation time.", "The highest power factor is sought among the dopings of 10¹⁷ to 10²¹ per cm³ that give the coefficient the carriers' own sign, and leave the Fermi level within 0.5 eV of the overlap. At 900 K it is still rising at one of those limits. At 300, 600 and 900 K its coefficient is under 100 μV/K in size, so the carriers' own conduction of heat would leave a poor thermoelectric."]}, "run_times": {"this_property": ["r²SCAN+SOC single point with band energies, 4 runs (6 atoms, 486 k-points): from 12 s (bands at 50 k-points) to 23 s (bands at 262 k-points) on 16 vCPUs (AMD EPYC), summing to 75 s.", "r²SCAN+SOC single point with band energies, 5 runs (6 atoms, 486 k-points): from 63 s (bands at 217 k-points) to 3.9 min (bands at 218 k-points) on 4 vCPUs (Intel Xeon), summing to 13 min.", "BoltzTraP2, band interpolation and Boltzmann transport, 4 runs (6 atoms, 10 bands): from 35 s to 1.8 min (both of those: 1,779 irreducible k-points) on 4 vCPUs, summing to 5.2 min.", "BoltzTraP2, band interpolation and search for valleys (6 atoms, 10 bands, 698 irreducible k-points): 22 s on 4 vCPUs (AMD EPYC).", "Together these used 93 vCPU-minutes."]}}